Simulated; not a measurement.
{"formula": "SiO2", "space_group": "C222_1", "property": "Raman spectrum", "method": {"name": "harmonic modes at Γ, from force constants, Born charges and Raman tensors by perturbation theory in r²SCAN, with Placzek's formula for a powder's areas at 532 nm and 300 K, off resonance", "program": "The DFT code, with our own scripts for the modes, their symmetries and their areas", "known_error": "In our tests on 40 insulators, half of 110 measured Raman lines were met within 1.4%, and nine in ten within 7%; the line of largest area was the one that is measured strongest in 8 of 10 crystals (whose spectra we took from memory), and no efficiency was set against a measured one."}, "notes": ["Strongest means of largest area. Widths aren't calculated, and a narrow line may stand taller.", "Only a few kinds of bond are examined in naming a mode's motion, so it may also stretch others.", "Stability away from Γ wasn't calculated.", "The remaining notes are on the crystal's structure and ground state.", "The gap in r²SCAN is typically 20 to 30% too narrow, by our tests."], "caution": "Some of these results are doubtful; see the notes after them.", "structure": {"cell": {"a": 4.932, "b": 8.827, "c": 8.202}, "sites": [["Si", "8c", 0.0914, 0.1639, 0.0628], ["O", "4a", 0.1912, 0, 0], ["O", "4b", 0, 0.1544, 0.25], ["O", "8c", 0.1593, 0.2187, 0.549]], "relaxed_in": "r²SCAN", "starting_structure": "a calculated one from the Materials Project"}, "values": {"lines_allowed_by_symmetry": 33, "strongest_line_cm-1": 215, "strongest_line_percent_of_area": 36, "strongest_line_efficiency_1e-9_per_cm_per_sr": 21, "total_efficiency_1e-9_per_cm_per_sr": 59, "lines": [{"frequency_cm-1": 52, "symmetry": "B1", "area_percent_of_strongest": 22, "kinetic_energy_and_motion": "O 63%, Si 37%"}, {"frequency_cm-1": 65, "symmetry": "B3", "area_percent_of_strongest": 2, "kinetic_energy_and_motion": "O 99%"}, {"frequency_cm-1": 92, "symmetry": "A", "area_percent_of_strongest": 25, "kinetic_energy_and_motion": "O 74%, Si 26%"}, {"frequency_cm-1": 126, "symmetry": "B2", "area_percent_of_strongest": 4, "kinetic_energy_and_motion": "O 98%"}, {"frequency_cm-1": 215, "symmetry": "A", "area_percent_of_strongest": 100, "kinetic_energy_and_motion": "O 80%, Si 20%"}, {"frequency_cm-1": 226, "symmetry": "B3", "area_percent_of_strongest": 1, "kinetic_energy_and_motion": "O 89%"}, {"frequency_cm-1": 254, "symmetry": "B1", "area_percent_of_strongest": "<1", "kinetic_energy_and_motion": "O 88%"}, {"frequency_cm-1": 276, "symmetry": "A", "area_percent_of_strongest": 6, "kinetic_energy_and_motion": "O 93%"}, {"frequency_cm-1": 336, "symmetry": "B2", "area_percent_of_strongest": 1, "kinetic_energy_and_motion": "O 81%, Si 19%"}, {"frequency_cm-1": 340, "symmetry": "B1", "area_percent_of_strongest": 1, "kinetic_energy_and_motion": "O 94%"}, {"frequency_cm-1": 377, "symmetry": "B2", "area_percent_of_strongest": "<1", "kinetic_energy_and_motion": "O 99%"}, {"frequency_cm-1": 387, "symmetry": "A", "area_percent_of_strongest": 100, "kinetic_energy_and_motion": "O 88%"}, {"frequency_cm-1": 422, "symmetry": "B3", "area_percent_of_strongest": "<1", "kinetic_energy_and_motion": "O 80%, Si 20%"}, {"frequency_cm-1": 429, "symmetry": "B1", "area_percent_of_strongest": "<1", "kinetic_energy_and_motion": "O 71%, Si 29%"}, {"frequency_cm-1": 446, "symmetry": "B3", "area_percent_of_strongest": "<1", "kinetic_energy_and_motion": "O 59%, Si 41%"}, {"frequency_cm-1": 450, "symmetry": "B2", "area_percent_of_strongest": "<1", "kinetic_energy_and_motion": "O 66%, Si 34%"}, {"frequency_cm-1": 462, "symmetry": "B1", "area_percent_of_strongest": "<1", "kinetic_energy_and_motion": "O 62%, Si 38%"}, {"frequency_cm-1": 464, "symmetry": "A", "area_percent_of_strongest": "<1", "kinetic_energy_and_motion": "O 71%, Si 29%"}, {"frequency_cm-1": 500, "symmetry": "B3", "area_percent_of_strongest": "<1", "kinetic_energy_and_motion": "O 53%, Si 47%"}, {"frequency_cm-1": 699, "symmetry": "B2", "area_percent_of_strongest": "<1", "kinetic_energy_and_motion": "Si 79%, O 21%"}, {"frequency_cm-1": 760, "symmetry": "A", "area_percent_of_strongest": 4, "kinetic_energy_and_motion": "Si 96%"}, {"frequency_cm-1": 780, "symmetry": "B3", "area_percent_of_strongest": "<1", "kinetic_energy_and_motion": "Si 88%; stretches Si–O"}, {"frequency_cm-1": 781, "symmetry": "A", "area_percent_of_strongest": 2, "kinetic_energy_and_motion": "Si 87%"}, {"frequency_cm-1": 784, "symmetry": "B1", "area_percent_of_strongest": 1, "kinetic_energy_and_motion": "Si 85%, O 15%; stretches Si–O"}, {"frequency_cm-1": 809, "symmetry": "B2", "area_percent_of_strongest": 1, "kinetic_energy_and_motion": "Si 78%, O 22%; stretches Si–O"}, {"frequency_cm-1": 1082, "symmetry": "B1", "area_percent_of_strongest": 1, "kinetic_energy_and_motion": "O 77%, Si 23%; stretches Si–O"}, {"frequency_cm-1": 1083, "symmetry": "B2", "area_percent_of_strongest": "<1", "kinetic_energy_and_motion": "O 76%, Si 24%; stretches Si–O"}, {"frequency_cm-1": 1086, "symmetry": "A", "area_percent_of_strongest": "<1", "kinetic_energy_and_motion": "O 77%, Si 23%; stretches Si–O"}, {"frequency_cm-1": 1087, "symmetry": "B3", "area_percent_of_strongest": "<1", "kinetic_energy_and_motion": "O 77%, Si 23%; stretches Si–O"}, {"frequency_cm-1": 1106, "symmetry": "B1", "area_percent_of_strongest": "<1", "kinetic_energy_and_motion": "O 83%, Si 17%; stretches Si–O"}, {"frequency_cm-1": 1170, "symmetry": "B1", "area_percent_of_strongest": "<1", "kinetic_energy_and_motion": "O 94%; stretches Si–O"}, {"frequency_cm-1": 1184, "symmetry": "B2", "area_percent_of_strongest": 1, "kinetic_energy_and_motion": "O 83%, Si 17%; stretches Si–O"}, {"frequency_cm-1": 1258, "symmetry": "B3", "area_percent_of_strongest": "<1", "kinetic_energy_and_motion": "O 78%, Si 22%; stretches Si–O"}], "optical_modes_by_where_symmetry_allows_them": {"Raman": "8A", "Raman and infrared": "9B1 + 8B2 + 8B3"}, "mean_electronic_permittivity": 2.15}, "measured": ["Measured on SiO2 (phase not stated): electronic permittivity 2.3 (square of refractive index).", "Measured on SiO2 (α-quartz, P3121): electronic permittivity 2.4.", "Measured on SiO2 (phase not stated): electronic permittivity 2.3 (from n squared)."], "ground_state": {"method": "r²SCAN", "program": "dft", "energy_above_hull_meV_per_atom": 9, "magnetic_order": "none"}, "notes_on_the_results": {"notes": ["The line at 387 cm⁻¹ is 100% as strong as the strongest, so a small error could make them change places.", "For the three strongest lines, the sites with at least 15% of the kinetic energy are: O1 (43%), O3 (24%) and Si (20%) in the A line at 215 cm⁻¹; O3 (85%) in the A line at 387 cm⁻¹; O3 (71%) and Si (26%) in the A line at 92 cm⁻¹. An element's sites are numbered in the structure's order.", "Polar modes are given at their transverse frequencies, with only the Raman area that is scattered within about 15 cm⁻¹ of those. Their longitudinal and oblique waves scatter at other frequencies, up to 1283 cm⁻¹, and are left out of the lines, the total and the shares.", "The remaining notes are on the crystal's structure and ground state.", "The crystal's relaxation moved far from the starting structure.", "The crystal lies 9 meV per atom above another structure of this formula, a measured one (COD 9005017) in space group P3_221."]}, "run_times": {"this_property": ["r²SCAN DFPT Γ-point phonons, permittivity and Born charges with their ground state (12 atoms, 48 k-points, further k-points of its own for the field's response): 22 s on 16 vCPUs (AMD EPYC).", "r²SCAN DFPT Raman tensors and χ⁽²⁾ with their ground state (12 atoms, 32 k-points, 75-point k-mesh for the density and further k-points of its own for the field's response): 19 s on 16 vCPUs (AMD EPYC).", "Together these used 11 vCPU-minutes."]}}